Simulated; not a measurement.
{"material": "amorphous Ge₃₈In₉Se₅₃", "nominal_atomic_percent": {"Ge": 38.0, "In": 9.0, "Se": 53.0}, "how_its_cells_were_made": "A learned potential (a NEP) cooled 6 melts of about 99 atoms (starting temperature 1200 K) at 0.7 to 2.1 K/ps, under 0.3 GPa, and another, PET-MAD, annealed them. VASP, in r²SCAN+rVV10 without spin, then relaxed each glass's atoms and volume at 0 K. The melts were cooled under a load, which was chosen to bring six trial glasses near their measured densities. So fast a quench leaves more disorder than a real glass has, and the composition may really crystallise or unmix.", "cell": "Number 2 of 6. One cell's values scatter about the glass's.", "atoms_in_the_cell": {"Ge": 38, "In": 10, "Se": 53}, "structure": {"method": "A learned potential's quench, last relaxed in r²SCAN+rVV10 by our DFT code.", "cubic_cell_side_angstrom": 13.833, "positions_angstrom": {"Ge": [[10.97, 9.36, 0.04], [8.67, 12.53, 9.92], [1.05, 1.2, 0.54], [6.39, 4.78, 1.83], [2.09, 1.8, 6.89], [13.72, 1.29, 8.08], [12.47, 4.27, 4.93], [13.29, 10.67, 7.12], [5.81, 8.38, 6.28], [6.83, 1.95, 12.78], [12.26, 13.07, 13.41], [7.62, 8.29, 10.88], [7.43, 5.75, 3.97], [0.68, 5.72, 5.6], [4.44, 12.47, 13.67], [10.02, 1.88, 4.39], [5.59, 13.6, 11.54], [0.25, 7.16, 8.25], [4.68, 8.55, 8.6], [6.33, 5.71, 13.38], [2.26, 8.7, 7.98], [12.91, 1.14, 11.89], [0.49, 10.67, 0.94], [12.94, 3.63, 12.46], [9.48, 1.65, 12.48], [10.9, 8.25, 9.47], [8.29, 12.82, 5.74], [5.43, 0.15, 8.27], [10.06, 12.33, 2.37], [5.42, 13.6, 5.74], [5.88, 10.11, 10.56], [10.5, 3.41, 8.42], [3.58, 8.38, 1.2], [2.75, 10.02, 12.07], [8.1, 9.71, 3.64], [8.56, 3.89, 5.37], [13.36, 5.32, 10.39], [12.2, 13.75, 6.41]], "In": [[9.53, 9.73, 7.6], [2.57, 12.86, 3.42], [4.72, 1.85, 2.56], [12.47, 6.74, 2.09], [2.81, 4.48, 13.52], [2.6, 2.21, 10.73], [9.92, 5.68, 12.49], [0.63, 9.13, 4.24], [4.88, 4.55, 6.65], [7.53, 6.31, 8.98]], "Se": [[1.94, 4.72, 10.85], [4.91, 10.03, 13.56], [9.91, 13.33, 13.71], [9.74, 9.46, 11.22], [5.95, 10.06, 4.54], [13.58, 11.65, 4.96], [4.15, 12.56, 9.68], [7.4, 0.86, 9.42], [12.63, 10.87, 12.53], [4.78, 6.11, 8.91], [2.07, 12.27, 13.16], [13.05, 3.6, 8.42], [7.1, 4.18, 11.71], [10.89, 1.17, 10.56], [7.38, 3.94, 7.55], [4.05, 4.47, 2.22], [12.06, 7.04, 13.3], [5.05, 13.05, 2.21], [5.67, 2.15, 5.03], [7.33, 11.91, 11.95], [2.04, 1.48, 2.8], [3.99, 2.28, 8.46], [1.46, 8.5, 13.66], [9.92, 0.93, 6.74], [4.24, 6.66, 12.84], [12.78, 8.38, 6.48], [3.84, 2.1, 12.99], [8.14, 7.59, 6.69], [10.27, 5.74, 9.87], [2.5, 10.4, 2.7], [10.74, 3.44, 13.68], [13.2, 13.53, 1.7], [2.44, 3.82, 5.56], [1.01, 6.58, 3.24], [8.41, 0.07, 3.5], [12.97, 1.91, 4.86], [2.8, 8.65, 5.7], [10.57, 4.99, 6.37], [13.12, 8.5, 10.15], [12.23, 9.32, 2.48], [0.78, 0.35, 10.29], [1.39, 10.92, 8.45], [7.97, 7.44, 13.21], [11.45, 11.66, 8.26], [5.22, 6.47, 4.76], [8.2, 10.84, 1.6], [0.41, 3.86, 0.69], [8.82, 7.51, 3.09], [2.88, 13.41, 6.05], [7.29, 10.93, 8.47], [7.22, 2.58, 1.42], [11.22, 4.66, 2.93], [9.79, 10.75, 5.08]]}}, "density": {"method": "The volume that VASP's r²SCAN+rVV10 gave after the learned potential's quench.", "known_error": "It was about 4% under the measured density in 32 chalcogenide glasses and films.", "g_per_cm3": 5.08}, "thermal_conductivity": {"method": "Calculated by the harmonic theory of Allen and Feldman, in r²SCAN+rVV10 without spin, by our plane-wave PAW DFT code. That relaxed the cell's atoms again at its volume, to 0.003 eV/Å, and found its force constants by perturbation theory, at 300 eV and Γ. They were interpolated to 4×4×4 wavevectors, with the long-ranged forces of the Born charges. A mode's diffusivity sums its couplings to the others by the heat flux, and we gave that sum's delta function a Gaussian's standard deviation of 0.42 meV, which is four spacings of the lower half of the modes. The modes have Bose–Einstein statistics, and the structure is frozen at every temperature. Anharmonicity, the long free paths of sound waves, any electrons' heat and a film's interfaces are left out.", "known_error": "It usually reads low, and it failed its check on changes. For about 35 chalcogenide glasses and films at room temperature, it gave a median of about 0.75 of the measured value, and 0.6 to 1.15 for eight in ten. Most bulk selenides read about 0.7, as did Ge₂Sb₂Te₅, the best-measured film, while one laboratory's films and two Te-rich glasses mostly read high. It followed the changes among bulk Ge–Ga–Se glasses, but among like tellurides it did worse than assuming none. Other temperatures are unchecked, and many such glasses soften or crystallise below 600 K.", "at_300_k_w_per_m_k": 0.219, "along_x_y_and_z_at_300_k_w_per_m_k": [0.225, 0.231, 0.202], "by_temperature_w_per_m_k": {"100 K": 0.193, "150 K": 0.208, "200 K": 0.215, "250 K": 0.218, "300 K": 0.219, "400 K": 0.221, "500 K": 0.222, "600 K": 0.223}}, "dielectric_response": {"method": "Perturbation theory in r²SCAN+rVV10 by our DFT code, on one shifted k-point, with the ions' part from the harmonic modes at Γ. One soft mode can dominate that part in a cell.", "known_error": "These weren't checked against measurements, and defect levels in a quenched cell's gap can inflate them. In 99 chalcogenide cells the electronic constant was a median 6% above that of a method in VASP, and the static one 9%. In this cell, the program warned that the k-points may be too few for this response.", "electronic_dielectric_constant": 12.7, "static_dielectric_constant": 30.7, "mean_born_charges_e": {"Ge": 2.22, "In": 3.47, "Se": -2.25}}, "notes_on_the_results": {"remarks": ["1 of the 6 melts showed Bragg peaks at first, and ended amorphous only when cooled again, faster."]}, "run_times": ["r²SCAN+rVV10 relaxation, perturbation theory with a field and Allen–Feldman sums in our DFT code (101 atoms): 931 s on 16 vCPUs (AMD EPYC)."]}